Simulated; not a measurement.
{"material": "amorphous Hf₀.₈Y₀.₂O₁.₃₈N₀.₃₅ on 4H-SiC", "family": "amorphous insulators on GaN and silicon carbide", "design": {"channel": "4H-SiC", "host": "Hf", "guest": "Y", "share": 0.2, "nitrogen": 0.2}, "what": "band alignment of amorphous Hf₀.₈Y₀.₂O₁.₃₈N₀.₃₅ on 4H-SiC(0001)", "method": "The line-up is the mean of 10 stacks in r²SCAN, and the insulator's edges are the median of 6 vibrating cells in dielectric-dependent PBE0. All were quenched with the learned potential PET-MAD. The channel's edges are HSE06's, with spin–orbit coupling. The code is our DFT code, but for the channel's lattice and spin–orbit shift and the permittivity, which are VASP's. The interfaces are abrupt, with no interlayer. A stack has a gap if r²SCAN gives it over 0.3 eV at its one k-point. The others are averaged in, and the barriers are unsound if they are the majority. The optical permittivity is from r²SCAN in VASP.", "check_against_measurements": {"summary": "Barriers for holes were compared with 18 photoemission values from three groups, mostly of simple oxides on GaN. A change of insulator within one group's values was 0.63 eV off, against 1.03 eV for predicting no change, but among the metal oxides alone it was hardly better than predicting no change. Barriers for electrons failed the same check (1.6 eV off, no better than no change), and oxynitrides, the interface's own dipole and the other properties are unchecked.", "properties": {"barrier for holes": {"bar": "missed, with an error in a change of 0.63 eV, where 0.5 was allowed and predicting no change gives 1.03", "least_change_taken_as_resolved": "0.65 eV"}}, "failed": {"barrier for electrons": "an error in a change of 1.63 eV, against a bar of 0.50 and 1.60 for predicting no change"}}, "known_limit": "Against 12 measured cases on GaN and SiC, ten of this method's conduction edges were within about 0.8 eV, as often high as low. MgO's was about 3 eV too low, and that of an oxide of Al and Ti 1.5 eV too high. So a change in the barrier for electrons between insulators was no better than predicting none.", "caveats": ["By our own rule, a cell is partly crystallised if its cations' strongest Bragg peak is over half a perfect crystal's. Glassy ones have 0.15 to 0.4 of it, and some lie between.", "The hybrid's gaps of these glasses can miss those of real films by about 2 eV either way. Silica's is 9.9 eV against a measured 8.9 (Afanas'ev and Stesmans, 2000), and MgO's barriers on GaN are 2.3 eV for holes and 0.1 for electrons, against a measured 1.2 and 2.8 (Supardan and colleagues, 2019)."], "against_photoemission": "This very pair wasn't compared. In the check's HfO₂ on 4H-SiC, the insulator's conduction edge over the channel's valence edge is 0.23 eV above one group's measured value, and the barrier for holes is 0.57 eV above one group's measured value. Nitrogen moves the valence edge, and this design may miss by another amount.", "percent_of_stacks_with_a_gap": 100.0, "channel_gap_ev": 3.137, "values": {"electron_barrier_ev": 0.44, "hole_barrier_ev": 1.186, "insulator_gap_ev": 4.762, "density_g_cm3": 8.505, "optical_permittivity": 4.667}, "standard_errors_of_sampling": {"electron_barrier_ev": 0.151, "hole_barrier_ev": 0.117, "insulator_gap_ev": 0.092, "density_g_cm3": 0.082, "optical_permittivity": 0.05}, "partly_crystallised_but_counted_with_the_rest": {"stacks": "3 of 10", "cells_of_the_glass": "0 of 6"}, "definitions": "The barrier for holes is the channel's valence edge less the insulator's, and that for electrons is the insulator's conduction edge less the channel's. By our own rule, the glass's valence edge passes over one filled level for every 20 anions, which in oxides usually puts it 0.2 to 0.7 eV under the highest, and with nitrogen can put it further. Its conduction edge passes over up to as many empty levels that are spread over fewer than ten atoms.", "run_times": ["r²SCAN and HSE06 on the channel's crystal in our DFT code (8 atoms): 8 s on 16 vCPUs (Intel Xeon).", "melt, quench and vibrations of the glass with PET-MAD, 6 runs (101 atoms): 1,137 to 1,659 s each on 4 vCPUs (AMD EPYC, Intel Xeon).", "r²SCAN relaxation of the glass in our DFT code, 6 runs (101 atoms): 248 to 1,466 s each on 16 vCPUs (Intel Xeon).", "levels of the glass in our DFT code, once with HSE06 and twice with dielectric-dependent PBE0, 6 runs (101 atoms): 626 to 1,851 s each on 16 vCPUs (Intel Xeon).", "melt and quench of the insulator on the channel with PET-MAD, 10 runs (274 atoms): 930 to 1,544 s each on 16 vCPUs (AMD EPYC, Intel Xeon).", "r²SCAN relaxation of the stack in our DFT code, 10 runs (370 atoms): 264 to 999 s each on 16 vCPUs (Intel Xeon)."]}